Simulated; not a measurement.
{"formula": "CoPt5", "space_group": "C2/m", "property": "plasma frequency and Fermi velocity", "method": {"name": "r²SCAN", "program": "The DFT code and BoltzTraP2 26.3.1", "known_error": "In our tests on 28 metals, its plasma frequencies missed the measured ones by 13% in the median and were mostly too high, most of all in the magnets Fe and FeSn, at 1.7 and 2.6 times the measured."}, "notes": ["BoltzTraP2 interpolated the bands from 4730 irreducible k-points. The sums over the Fermi surface are at 300 K, without spin–orbit coupling. The plasma frequency is Drude's, unscreened. All electrons are taken to have one mean free path λ, which isn't calculated. Correlations that make electrons heavier are left out.", "These are the figures of the magnetic order that is given, and can change much with that order.", "The remaining notes are on the crystal's structure and ground state.", "r²SCAN puts the magnetic metals Cr, Fe and Co too low in energy beside many of their compounds, so one that has been made can seem unstable, most of all where that element is among its competing phases.", "r²SCAN can give a metal moments that are too large, or that the real one lacks, and can choose the wrong order."], "values": {"plasma_frequency_eV": 5.88, "rms_fermi_velocity_1e5_m_per_s": 4.33, "resistivity_times_mean_free_path_1e-16_ohm_m2": 7.26, "lowest_plasma_frequency_eV": 4.72, "highest_plasma_frequency_eV": 7.01, "resistivity_times_mean_free_path_along_best_axis_1e-16_ohm_m2": 5.25, "resistivity_times_mean_free_path_along_worst_axis_1e-16_ohm_m2": 10.5, "spin_polarisation_of_current_percent": 9}, "structure": {"cell": {"a": 9.129, "b": 2.741, "c": 7.83, "beta": 115.32}, "sites": [["Co", "2a", 0, 0, 0], ["Pt", "2c", 0, 0, 0.5], ["Pt", "4i", 0.3371, 0, 0.6785], ["Pt", "4i", 0.3365, 0, 0.1605]], "relaxed_in": "r²SCAN", "starting_structure": "a calculated one from the Alexandria database"}, "ground_state": {"method": "r²SCAN", "program": "dft", "energy_above_hull_meV_per_atom": 31, "magnetic_order": "ferromagnetic"}, "notes_on_the_results": {"notes": ["The plasma frequency is 7.01 eV along b, 5.69 at 2° from [101] and 4.72 at 7° from [10−1], with a root mean square of 5.88.", "The resistivity times λ is 5.25 × 10⁻¹⁶ Ω m² along b, 7.81 at 16° from the normal to the bc plane and 10.5 at 16° from c, with a harmonic mean of 7.26.", "The mean plasma frequency is 4.34 eV for the majority spin and 3.97 eV for the minority spin, which add in squares. In these sums the two spins have 0.38 and 0.66 states per eV and atom, with root-mean-square velocities of 5.27 and 3.68 × 10⁵ m/s. With one relaxation time, the current's spin polarisation is 9%, in favour of the majority spin."]}, "run_times": {"this_property": ["r²SCAN single point with band energies, 17 runs (6 atoms, 1,152 k-points, spin-polarised): from 27 s (bands at 591 k-points) to 53 s (bands at 320 k-points) on 16 vCPUs, summing to 9.7 min.", "BoltzTraP2, band interpolation and Boltzmann transport, 3 runs (6 atoms): from 22 s (19 bands, 216 irreducible k-points) to 45 s (20 bands, 1,662 irreducible k-points) on 4 vCPUs (Intel Xeon), summing to 93 s.", "BoltzTraP2, band interpolation and Boltzmann transport (6 atoms, 20 bands, 4,730 irreducible k-points): 1.8 min on 32 vCPUs (AMD EPYC).", "Together these used 3.6 vCPU-hours."]}}